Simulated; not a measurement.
{"film": "densified amorphous SiO₂", "guest": "Pt", "charge": "0", "method": "Plane-wave PAW DFT in our DFT code, at Γ, in fixed periodic cells with one added atom of the guest. Many starts were proposed by a learned potential, and r²SCAN found every structure here, with a cutoff of 330 eV, coarse grids and a held total spin. Energies are single points at those structures, with a free spin and the program's search for lower electronic states, in r²SCAN, r²SCAN+rVV10 and PBEsol at 570 eV, and in HSE06 and DD-PBE0 at 510 eV. (The cutoffs are smooth, and the program's warnings quote their upper ends, 10% higher.) Another method may prefer another site, spin or path than r²SCAN's. DD-PBE0 is PBE0 with 1/ε∞ of exact exchange, here 0.43. A full shell with a wide gap was tested for a magnetic state only in r²SCAN. There is no spin–orbit coupling, and no thermal or zero-point term. A cell's highest filled and lowest empty Kohn–Sham levels are given where they lie at the guest, shifted for its images, which can put them outside the gap.", "cells": "The film is modelled by 5 periodic cells, with no surface, which were chosen from 12 for a low energy and a wide gap. Each was built from chosen groups, with no dangling bond, by Wooten, Winer and Weaire's bond switching on our own rough springs, at a chosen 2.7 g/cm³, so its chemistry is assumed, and a deposited film has more defects. The learned potential PET-MAD-S 1.6 then relaxed each, with or without a brief anneal, and kept whichever of 40 or more local disturbances lowered it, and r²SCAN+rVV10 relaxed it to zero stress. This record uses 2 of them.", "check_against_measurements": "This film and charge haven't been checked. In the method's main check, which it missed, singly charged ions' barriers in SiO₂ and As₂Se₃ were about a quarter too low. Six looser comparisons were from 56% too low to 31% too high, and four disputed or doubtful measurements were missed by factors of 2 to 9.", "known_errors": "Cells' barriers scatter by a median 21% of their mean. A missed chain leaves a barrier too high, and a missed site too low. Searched twice as hard from another seed, 11 barriers under 2.8 eV moved by a mean of 7% (37% at worst). Higher ones are usually too high: 11 moved by a mean of 12% (39% at worst), mostly downwards. The RPA, at r²SCAN's structures, differed from 113 full shells' barriers by a mean of 4%, and VASP's r²SCAN from 14 barriers by 1%. In cells four times as large, 9 barriers at charge +1 moved by a mean of 1.4%, and 3 other saddles weren't found again. Real films have rarer and deeper traps, and other defects, than a few small cells do.", "film_alone": {"atoms_in_a_cell": {"Si": 40, "O": 80}, "density_g_per_cm3": 2.57, "r²SCAN_permittivity_at_Γ_as_a_median_of_three_cells": {"static": 4.32, "optical": 2.33}, "gap_at_Γ_eV": {"r²SCAN": 6.37, "r²SCAN+rVV10": 6.26, "PBEsol": 5.62, "HSE06": 7.54, "DD-PBE0": 10.23}}, "definitions": "A cell's barrier is the highest top on the lowest chain of hops found that takes the guest from its lowest site to a site at least 10 Å away, and counts from the lowest site. The search, in r²SCAN, pulled the guest from the low sites in many directions, ran elastic bands between some of them, converged the saddles that mattered, and relaxed to both sides of each. The other methods were run only at the first site and r²SCAN's one or two highest tops, so they can miss their own highest. It's that atom's own barrier, with no field and no other defect. The charge is the whole cell's, and the barrier has no correction for its images. The film's strain energy is that of its atoms as they stand, with the guest taken away, over the untouched film. Its lasting change compares the last site with the first, each emptied and relaxed. Two of the film's atoms count as bonded up to 0.33 Å over their covalent radii's sum, unless both are Si, Ge, B or P and they share two or more N, O or C neighbours. A bond is listed as broken or made only if their distance also changes by over 0.5 Å, and a metal's contacts with metals, Si or Ge aren't listed.", "this_charge's_mean_energy_over_the_stablest_at_mid-gap_eV": {"r²SCAN": 0.0, "HSE06": 0.0}, "mean_barrier_eV": {"r²SCAN": 1.71, "r²SCAN+rVV10": 1.7, "PBEsol": 1.68, "HSE06": 1.68, "DD-PBE0": 1.72}, "methods_spread_percent_of_r²SCAN's": 2, "methods_agree_on_the_cells'_order": false, "rates": {"about": "log₁₀ of the rate a second of such a move, from each method's mean barrier, with an assumed prefactor of 10¹³ a second, no field, and the film and the charge unchanged. An error of 0.2 eV is 1.5 powers of ten at 400 °C.", "100 °C": {"r²SCAN": -10.1, "r²SCAN+rVV10": -10.0, "PBEsol": -9.7, "HSE06": -9.7, "DD-PBE0": -10.2, "r²SCAN's_slowest_and_fastest_cells": [-11.6, -8.7]}, "400 °C": {"r²SCAN": 0.2, "r²SCAN+rVV10": 0.3, "PBEsol": 0.4, "HSE06": 0.4, "DD-PBE0": 0.1, "r²SCAN's_slowest_and_fastest_cells": [-0.6, 1.0]}}, "by_cell": {"cell 1": {"search": "456 pulls and 19 bands met 163 sites and 59 converged saddles, in 12,146 force calls, of which the last 3,722 gained little or nothing.", "barrier_eV": {"r²SCAN": 1.82, "r²SCAN+rVV10": 1.79, "PBEsol": 1.63, "HSE06": 1.85, "DD-PBE0": 1.91}, "r²SCAN": {"lowest_site": {"film's_bonds_changed": "none", "neighbours_Å": "O 2.04, O 2.10, Si 2.26", "guest's_Bader_charge_e": -0.16, "cell's_moment_μB": 0, "highest_filled_level": {"over_the_film's_valence_edge_eV": 2.29, "share_on_the_guest": 0.82}, "lowest_empty_level": {"over_the_film's_valence_edge_eV": 6.06, "share_on_the_guest": 0.3}, "film's_strain_energy_eV": 1.63, "atoms_within_3.6_Å_of_the_guest_xyz": "O 0.78 -1.07 -1.55; O -0.29 1.11 1.76; Si 1.72 -1.46 -0.02; Si -1.69 0.44 2.35; O 2.96 -0.41 -0.27; O -2.76 0.50 1.15; O 1.79 -1.86 1.61; O 2.19 1.86 1.12; Si 1.19 1.65 2.35; O -0.97 2.99 -0.29; Si -0.19 -1.91 -2.57; O -0.44 1.80 -2.70; O -2.66 1.36 -1.42; O -1.43 -1.09 2.80; Si -1.53 2.48 -1.74; Si 3.29 1.09 0.19; O -1.17 -0.76 -3.18; O -0.90 -3.06 -1.66"}, "highest_top": {"distance_from_the_lowest_site_Å": 4.7, "film's_bonds_changed_since_then": "none", "neighbours_Å": "O 1.99, Si 2.20, O 2.39, O 2.52", "guest's_Bader_charge_e": -0.22, "cell's_moment_μB": 0, "highest_filled_level": {"over_the_film's_valence_edge_eV": 2.71, "share_on_the_guest": 0.73}, "lowest_empty_level": {"over_the_film's_valence_edge_eV": 5.42, "share_on_the_guest": 0.42}, "film's_strain_energy_eV": 3.59, "atoms_within_3.6_Å_of_the_guest_xyz": "O 1.46 -0.02 1.35; Si 2.13 0.08 -0.55; O -0.79 1.81 -1.34; O -1.57 -0.69 -1.85; O -1.96 0.35 1.72; Si -2.02 0.87 -1.78; Si 0.94 -1.10 2.44; O -0.02 -2.33 1.97; O 2.14 -0.11 -2.20; O -2.16 -2.21 0.18; O -3.11 0.97 -0.59; O 3.13 -1.13 -0.10; O 2.94 1.51 -0.39; O 0.00 -0.19 3.43; Si -2.33 -2.11 -1.45; Si 0.27 2.80 -2.06; Si -1.16 -3.11 1.13; Si -3.38 0.67 0.98; O 1.15 3.30 -0.80"}, "hops": [{"top_eV": 1.66, "neighbours_at_the_top_Å": "O 2.08, O 2.19, Si 2.40", "next_site_eV": 0.72, "neighbours_there_Å": "O 1.93, O 2.05, Si 2.20", "guest_moves_Å": 3.9, "film's_largest_move_Å": 1.0, "lesser_sites_passed": 3}, {"top_eV": 1.82, "neighbours_at_the_top_Å": "O 1.99, Si 2.20, O 2.39, O 2.52", "next_site_eV": 1.17, "neighbours_there_Å": "O 2.01, O 2.07, Si 2.33, Si 2.41", "guest_moves_Å": 1.6, "film's_largest_move_Å": 0.7}, {"top_eV": 1.65, "neighbours_at_the_top_Å": "O 2.04, Si 2.23, O 2.44, O 2.49", "next_site_eV": 0.75, "neighbours_there_Å": "O 2.00, O 2.08, Si 2.23", "guest_moves_Å": 1.5, "film's_largest_move_Å": 0.6}, {"top_eV": 1.56, "neighbours_at_the_top_Å": "O 2.00, O 2.20, Si 2.51, O 2.56", "next_site_eV": 0.51, "neighbours_there_Å": "O 1.97, O 2.11, Si 2.25", "guest_moves_Å": 2.3, "film's_largest_move_Å": 0.6, "lesser_sites_passed": 1}, {"top_eV": 1.61, "neighbours_at_the_top_Å": "O 2.02, Si 2.24, O 2.44, O 2.51", "next_site_eV": 0.52, "neighbours_there_Å": "O 1.99, O 2.07, Si 2.26, O 2.59", "guest_moves_Å": 1.9, "film's_largest_move_Å": 0.4, "lesser_sites_passed": 1}, {"top_eV": 1.54, "neighbours_at_the_top_Å": "O 2.07, Si 2.28, O 2.51, O 2.59", "next_site_eV": 1.13, "neighbours_there_Å": "O 2.06, O 2.16, Si 2.91", "guest_moves_Å": 1.7, "film's_largest_move_Å": 0.7}], "film's_bonds_changed_at_the_end": "none", "lasting_change_in_the_film_eV": 0.0}}, "cell 2": {"search": "554 pulls and 29 bands met 140 sites and 40 converged saddles, in 12,466 force calls, of which the last 3,805 gained little or nothing.", "barrier_eV": {"r²SCAN": 1.61, "r²SCAN+rVV10": 1.6, "PBEsol": 1.74, "HSE06": 1.5, "DD-PBE0": 1.53}, "r²SCAN": {"lowest_site": {"film's_bonds_changed": {"broken": {"Si–O": 1}}, "neighbours_Å": "O 1.96, O 2.12, Si 2.17, O 2.56", "guest's_Bader_charge_e": -0.23, "cell's_moment_μB": 0, "highest_filled_level": {"over_the_film's_valence_edge_eV": 2.23, "share_on_the_guest": 0.73}, "lowest_empty_level": {"over_the_film's_valence_edge_eV": 5.93, "share_on_the_guest": 0.37}, "film's_strain_energy_eV": 4.86, "atoms_within_3.6_Å_of_the_guest_xyz": "O 0.45 0.30 1.88; O -0.57 -0.04 -2.04; Si 2.07 -0.11 -0.67; O -2.40 -0.83 -0.24; Si -2.03 -0.81 -1.79; Si 0.20 1.86 2.17; O 2.02 -0.07 -2.31; O 2.90 1.20 -0.21; O 2.76 -1.55 -0.34; Si 0.67 -0.30 -3.15; O 0.91 2.96 1.17; O -0.69 3.18 -0.89; O -2.52 -0.55 2.24; O -1.42 2.21 2.24"}, "highest_top": {"distance_from_the_lowest_site_Å": 7.3, "film's_bonds_changed_since_then": {"made": {"Si–O": 1}}, "neighbours_Å": "O 2.06, O 2.59", "guest's_Bader_charge_e": -0.05, "cell's_moment_μB": 0, "highest_filled_level": {"over_the_film's_valence_edge_eV": 3.68, "share_on_the_guest": 0.87}, "lowest_empty_level": {"over_the_film's_valence_edge_eV": 5.54, "share_on_the_guest": 0.43}, "film's_strain_energy_eV": 0.32, "atoms_within_3.6_Å_of_the_guest_xyz": "O -0.11 1.83 0.94; O 1.58 -1.33 -1.56; O -0.48 -2.62 -0.47; Si 1.17 -2.60 -0.65; Si -0.41 3.13 -0.06; O -2.52 0.35 -1.87; O -0.81 2.67 -1.50; Si -0.17 1.84 2.59; O 1.80 -2.49 0.85; O -3.12 -0.93 0.49; Si -1.69 1.65 -2.40; O -0.90 0.62 3.34; O -0.47 1.14 -3.33; O -0.48 -2.82 2.13"}, "hops": [{"top_eV": 1.33, "neighbours_at_the_top_Å": "O 2.06, O 2.27, Si 2.42", "next_site_eV": 0.49, "neighbours_there_Å": "O 1.98, Si 2.18, O 2.18", "guest_moves_Å": 3.1, "film's_largest_move_Å": 1.4, "lesser_sites_passed": 4}, {"top_eV": 1.54, "neighbours_at_the_top_Å": "O 2.08, Si 2.41, O 2.48", "next_site_eV": 0.7, "neighbours_there_Å": "O 2.04, O 2.05", "guest_moves_Å": 4.1, "film's_largest_move_Å": 1.3, "lesser_sites_passed": 6}, {"top_eV": 1.47, "neighbours_at_the_top_Å": "O 2.04, O 2.38, O 2.45, Si 2.64", "next_site_eV": 0.19, "neighbours_there_Å": "O 2.02, O 2.05, Si 2.25", "guest_moves_Å": 2.8, "film's_largest_move_Å": 0.5, "lesser_sites_passed": 2}, {"top_eV": 1.58, "neighbours_at_the_top_Å": "O 2.01, Si 2.40, O 2.41, O 2.62", "next_site_eV": 0.56, "neighbours_there_Å": "O 2.02, O 2.15, Si 2.31", "guest_moves_Å": 4.1, "film's_largest_move_Å": 0.6, "lesser_sites_passed": 6}, {"top_eV": 1.61, "neighbours_at_the_top_Å": "O 2.06, O 2.59", "next_site_eV": 0.55, "neighbours_there_Å": "O 2.07, O 2.08", "guest_moves_Å": 2.2, "film's_largest_move_Å": 0.4, "lesser_sites_passed": 1}, {"top_eV": 1.34, "neighbours_at_the_top_Å": "O 2.02, Si 2.26", "next_site_eV": 0.87, "neighbours_there_Å": "O 2.01, O 2.16, Si 2.27", "guest_moves_Å": 2.6, "film's_largest_move_Å": 0.8, "lesser_sites_passed": 1}], "film's_bonds_changed_at_the_end": {"made": {"Si–O": 1}}, "lasting_change_in_the_film_eV": 0.0}}}, "run_times": ["further relaxations at one charge, in r²SCAN at the searches' cutoff, in our DFT code, 2 runs (121 atoms): 83 to 101 s each on one H100.", "a stretch of the search for hops, in r²SCAN at the searches' cutoff, in our DFT code, 2 runs (121 atoms): 1,375 to 1,467 s each on one H100.", "bands that could complete a lower chain, in r²SCAN at the searches' cutoff, in our DFT code (121 atoms): 36 s on one H100.", "single points in r²SCAN, with the search for lower states, in our DFT code, 6 runs (120 to 121 atoms): 141 to 673 s each on 8 vCPUs (AMD EPYC 9755).", "single points in r²SCAN, then r²SCAN+rVV10, then PBEsol, with the search for lower states, in our DFT code, 6 runs (121 atoms): 231 to 322 s each on 8 vCPUs (AMD EPYC 9755).", "single points in HSE06, then DD-PBE0, with the search for lower states, in our DFT code, 6 runs (121 atoms): 32 to 41 s each on one H100.", "relaxations of the film with the guest taken out, in r²SCAN at the searches' cutoff, in our DFT code, 2 runs (120 atoms): 122 to 195 s each on 4 vCPUs (AMD EPYC 9755)."]}